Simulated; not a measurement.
{"formula": "AgBi4F13", "space_group": "I-4", "property": "point defect", "of": {"defect": "interstitial H"}, "method": {"name": "r²SCAN supercell at one k-point, searched from several starting structures in PBEsol, relaxed in VASP, given its energies by single points in our DFT code, corrected for its size, and set against HSE06's band edges", "program": "VASP 6.6.1 for the supercells' structures, with our DFT code for their energies, our DFT code for the band edges and the permittivity, and pydefect 0.10.1 for the correction", "known_error": "Hydrogen's levels were 0.07 eV from measured ones on average in eight semiconductors, though in wide gaps it came out deep where a shallow state is also seen; formation energies were 0.5 eV off for Schottky and Frenkel pairs, nearly all in halides, and a like calculation of neutral oxygen vacancies was 0.8 eV off. All those tests but the oxygen vacancies' had VASP's energies for the supercells, and not our DFT code's. The cells weren't relaxed again in our DFT code, which would usually change the energies only slightly."}, "notes": ["Charges from +1 to −1 were calculated, in a supercell of 72 atoms whose images lie 10.9 Å apart. There, at one mean-value k-point, away from Γ, VASP relaxed twelve defect structures with PBEsol, and then, with r²SCAN, the best at each charge that the defect held. A relaxation stops, often at its first step in the second functional, once it is predicted to gain under 4 meV more in the first or 8 meV in the second, and that gain is counted. One that runs out of steps may have up to 50 meV left. The size correction (after Kumagai and Oba) uses a static permittivity of 20 to 36 by axis.", "Only its likeliest places were calculated, so a lower one may have been missed. Only the nearest neighbours are listed, so longer bonds may be left out. In such a compound of Bi, HSE06's gap may be too wide as well as too narrow, and the levels' depths err with it. The edges' error also passes into the formation energies of charged states, and of those with a shallow or localised carrier.", "The remaining notes are on the crystal's structure and ground state.", "r²SCAN puts Cu's and Ag's filled d levels too high, so such a compound's gap is typically 1 to 2 eV too narrow, and can close.", "With spin–orbit coupling a gap in r²SCAN is usually too narrow, so it needn't be nearer the real one than the gap without."], "structure": {"cell": {"a": 9.093, "c": 6.043}, "sites": [["Ag", "2a", 0, 0, 0], ["Bi", "8g", 0.0618, 0.2976, 0.5095], ["F", "2c", 0, 0.5, 0.25], ["F", "8g", 0.0665, 0.3588, 0.8935], ["F", "8g", 0.0834, 0.8588, 0.6871], ["F", "8g", 0.1204, 0.7704, 0.2765]], "relaxed_in": "r²SCAN", "starting_structure": "a guess, made by putting other elements into another crystal's structure, and relaxing or resizing it with learned potentials"}, "values": {"host_band_gap_eV": 5.66, "stable_charges": [1, -1], "transition_levels": [{"charges": "+1/-1", "above_valence_band_eV": 3.59, "below_conduction_band_eV": 2.07}], "formation_energy_with_fermi_level_at_valence_band_top_eV": {"+1": -1.67, "0": 2.86, "-1": 5.51}, "formation_energy_with_fermi_level_in_mid_gap_eV": 1.16, "growth_for_these_energies": {"favours_the_defect": "most", "chemical_potentials_from_elements_at_0_K_eV": {"H": -0.81}, "in_equilibrium_with": ["solid BiF₃ from the Materials Project", "solid Ag₂F from the Materials Project", "solid AgH₃F₄ (structure by analogy)"]}}, "ground_state": {"method": "r²SCAN", "program": "our DFT code", "energy_above_hull_meV_per_atom": 0, "magnetic_order": "none"}, "notes_on_the_results": {"notes": ["Aligned by the mean electrostatic potential, HSE06's valence-band top lies 1.07 eV below r²SCAN's, and its conduction-band bottom 0.41 eV above r²SCAN's, whose gap is 4.19 eV with the supercell's settings. These values leave out spin–orbit coupling, which narrows the ground state's gap by 0.84 eV. Unless it is said below, a deep level stays put while those edges move, so its depth changes by that edge's shift.", "The formation energies and levels are from single points in our DFT code with r²SCAN, at the same k-point, on the structures that VASP relaxed: the perfect cell's and the defect's at charges of +1, 0 and −1. The elements' energies are our DFT code's too, as the chemical potentials are. The structures, the spins and the orbitals that decide which states count are VASP's. So are r²SCAN's own gap and band edges above.", "The level (+1/−1) takes more than one electron at once (negative U), and there the charge 0 lies 0.95 eV higher.", "At a charge of +1, it has 2 F at 1.10 to 1.17 Å. At a charge of −1, it has 1 Ag at 1.88 Å, 1 Bi at 1.91 Å and 1 F at 2.27 Å.", "From H₂ gas at 1000 K and 1 bar, whatever else that would form, H⁺ costs −1.77 eV with the Fermi level at the valence-band top.", "F₂ and H₂ are taken as no richer than at 1000 K and 1 bar, and all else is at 0 K. Steam and hydrogen's other gaseous compounds are counted only as solids at 0 K, so in a crystal that hydrogen reduces easily the true formation energy is higher. With the Fermi level less than 1.67 eV above the valence-band top, or less than 0.16 eV below the conduction-band bottom, its energy is below zero, so it would form until it had pushed the Fermi level back."]}, "run_times": {"this_property": ["Our DFT code, r²SCAN single point, 5 runs: from 11 s (18 atoms, 45 k-points) to 88 s (73 atoms, 1 k-point, spin-polarised) on 4 vCPUs, summing to 3.8 min.", "Our DFT code, HSE06 single point with band energies (18 atoms, 3×3×3 k-mesh, bands at 3 k-points): 54 s on 16 vCPUs (AMD EPYC).", "Our DFT code, r²SCAN single point with band energies (18 atoms, 5×5×5 k-mesh, bands at 4 k-points): 29 s on 4 vCPUs (Intel Xeon).", "Our DFT code, r²SCAN DFPT Γ-point phonons, permittivity and Born charges with their ground state (18 atoms, 45 k-points, further k-points of its own for the field's response): 49 s on 16 vCPUs (AMD EPYC).", "pydefect, finite-size charge corrections, 12 runs: 2 s each on 4 vCPUs, summing to 24 s.", "Its runs, timed or not, include those on the perfect crystal, and any on an element, but not those behind its hull of competing phases."]}}